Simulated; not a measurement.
{"formula": "Mg", "space_group": "P6_3/mmc", "property": "relaxed structure and ground state", "method": {"name": "AM05", "program": "VASP 6.6.1", "in_general": "The crystal is relaxed with density functional theory in VASP, a plane-wave PAW code, using AM05, a GGA functional, with spin. DFT starts from a learned potential's guess (PET-MAD or PET-OMat) where that lies near the starting structure, and from the starting structure too where the guess goes far. A few collinear magnetic orders are tried wherever a moment survives, and the relaxation keeps the starting symmetry unless such an order lowers it. All this is at 0 K, for perfectly ordered crystals, without zero-point energy, spin–orbit coupling, a Hubbard U or long-range dispersion forces. VASP gives the energies, forces and stresses, and our own optimiser moves the atoms and the cell, with the stress corrected for the finite cutoff."}, "values": {"volume_Å3_per_atom": 22.6, "density_g_per_cm3": 1.79, "formation_energy_eV_per_atom": 0.0, "band_gap_eV": 0.0, "magnetic_order": "none"}, "structure": {"cell": {"a": 3.169, "c": 5.196}, "sites": [["Mg", "2c", "1/3", "2/3", 0.25]], "relaxed_in": "AM05", "starting_structure": "a measured one from the Crystallography Open Database", "before_relaxation": {"space_group": "P6_3/mmc", "cell": {"a": 3.209, "c": 5.21}, "sites": [["Mg", "2c", "1/3", "2/3", 0.25]]}}, "measured": ["Measured at 298 K: a = 3.209 Å and c = 5.210 Å (Straumanis, Journal of Applied Physics, 1949; COD 9012001). The relaxed volume is 2.7% smaller."], "notes_on_the_results": {"notes": ["Relaxed Mg: space group P6_3/mmc, 2 atoms in the primitive cell, 22.60 Å³ per atom, 1.79 g/cm³", "Neighbours: Mg has 12 Mg (6 at 3.17 and 6 at 3.18 Å) [anticuboctahedron].", "Formation energy: 0.000 eV per atom, from hcp Mg (space group P6_3/mmc).", "Magnetism: no moments survive from a start with parallel spins.", "Band gap (AM05): none, so it is a metal. The density of states at the Fermi level, averaged over about 0.1 eV, is 0.39 per eV per atom."]}, "run_times": {"this_calculation": ["VASP, AM05 single point (2 atoms, 144 k-points, spin-polarised, light settings): 9 s on 16 vCPUs (AMD EPYC).", "The learned potential PET-OMat, finite-difference Hessian to precondition DFT's relaxation, 2 runs (2 atoms): 9 to 11 s each on 4 vCPUs (AMD EPYC).", "VASP, AM05 relaxation, 2 runs (2 atoms, 4 steps): 35 s (1,352 k-points) and 36 s (3,179 k-points) on 16 vCPUs.", "VASP, AM05 single point with band energies (2 atoms, 1,152 k-points, bands at 218 k-points): 18 s on 16 vCPUs (AMD EPYC).", "Together these used 27 vCPU-minutes."]}}